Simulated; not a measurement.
{"formula": "TaO(AsO4)", "space_group": "Pnma", "property": "band gap", "method": {"name": "HSE06, without phonons or spin–orbit coupling, but for the values that name the coupling", "program": "dft"}, "notes": ["The change that spin–orbit coupling makes to the gap is from HSE06 made self-consistent with it."], "caution": "The crystal's structure or ground state is in some doubt; see the notes after the results.", "structure": {"cell": {"a": 11.662, "b": 5.508, "c": 6.874}, "sites": [["Ta", "4c", 0.0589, 0.25, 0.161], ["As", "4c", 0.346, 0.25, 0.9723], ["O", "4a", 0, 0, 0], ["O", "4c", 0.2049, 0.25, 0.0183], ["O", "4c", 0.4142, 0.25, 0.1866], ["O", "8d", 0.1229, 0.0008, 0.3483]], "relaxed_in": "r²SCAN", "starting_structure": "a calculated one from the Materials Project"}, "values": {"band_gap_eV": 4.76, "gap_type": "direct", "valence_top_at": "Γ", "conduction_bottom_at": "Γ", "least_direct_gap_eV": 4.76, "band_gap_with_spin_orbit_eV": 4.7, "least_direct_gap_with_spin_orbit_eV": 4.7}, "ground_state": {"method": "r²SCAN", "program": "dft", "energy_above_hull_meV_per_atom": 9, "band_gap_eV": 3.69, "band_gap_with_spin_orbit_eV": 3.62, "magnetic_order": "none"}, "notes_on_the_results": {"notes": ["The remaining notes are on the crystal's structure and ground state.", "The crystal lies 9 meV per atom above another structure of this formula, one from our own calculations in space group Cmc2_1."], "on_the_method": {"known_error": "In our tests on 35 oxides of early transition metals to which it gave over 4 eV, HSE06's gap was always wider than the measured one, mostly an edge of absorption, by 1.0 eV on average."}}, "run_times": {"this_property": ["HSE06 single point with band energies (28 atoms, 18 k-points, bands at 5 k-points): 60 s on 16 vCPUs (Intel Xeon).", "HSE06 single point (28 atoms, 8 k-points): 10 s on 16 vCPUs (AMD EPYC).", "HSE06+SOC single point (28 atoms, 8 k-points): 64 s on 16 vCPUs (AMD EPYC).", "Together these used 36 vCPU-minutes."]}}